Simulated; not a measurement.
{"formula": "K2Mg2Be3F12", "space_group": "P2_13", "property": "relaxed structure and formation energy", "method": {"name": "r²SCAN", "program": "dft", "known_error": "On oxides and halides in our tests, it missed measured formation enthalpies by 0.07 eV per atom and volumes by 1% on average. Its competing phases and elements may have used any of our builds. Put on one zero, their energies agreed within 0.13 meV per atom in nine of ten, but about one magnetic run in fifty ended in another state."}, "notes": ["A learned potential took the relaxation's first steps, and DFT finished it. No distortion of lower symmetry was looked for, except any that an order of spins or orbitals brings, so the crystal may be unstable against one.", "The hull is built from a list of measured and predicted phases of these elements, in the same method. Most of those were relaxed by a learned potential and then loosely by DFT, which in a few left the potential's cell as it was.", "A label such as K1 counts that element's sites, in the structure's order.", "The formation energy is relative to bcc K, hcp Mg, hcp Be and F₂ molecules.", "Our list of phases has no other structure of this formula, so none was compared.", "The gap of a halide in r²SCAN is typically 25 to 35% too narrow, by our tests."], "values": {"formation_energy_eV_per_atom": -3.56, "energy_above_hull_meV_per_atom": 1, "cohesive_energy_eV_per_atom": 4.98, "band_gap_eV": 8.08, "gap_is_direct": false, "least_direct_gap_eV": 8.1, "density_g_per_cm3": 2.65, "volume_Å3_per_atom": 12.59, "magnetic_order": "none", "dimensions_of_bonding": 3, "is_polar": false, "nearest_neighbours_Å": {"Be–F": 1.53, "Mg–F": 1.96, "K–F": 2.79}, "neighbours": {"K1": "15 F at 2.87 to 3.43 Å and 3 Be at 3.37 Å", "K2": "9 F (3 at 2.79, 3 at 2.99 and 3 at 3.15 Å) [3 more F at 3.49 Å]", "Mg1 and Mg2": "6 F at 1.96 to 1.98 Å [MgF₆ octahedron, angles 83 to 94°]", "Be": "4 F (1 at 1.53, 1 at 1.54 and 2 at 1.55 Å) [BeF₄ tetrahedron, angles 105 to 113°]", "F1": "1 Be at 1.53 Å, 1 Mg at 1.96 Å and 1 K at 2.87 Å", "F2": "1 Be at 1.55 Å, 1 Mg at 1.97 Å and 3 K (1 at 3.08, 1 at 3.15 and 1 at 3.20 Å)", "F3": "1 Be at 1.55 Å, 1 Mg at 1.98 Å and 2 K at 2.90 and 2.99 Å", "F4": "1 Be at 1.54 Å, 1 Mg at 1.98 Å and 2 K at 2.79 and 3.43 Å"}, "shortest_distances_of_other_pairs_Å": {"Mg–Be": 3.18, "K–Mg": 3.62, "K–K": 3.96}, "lowest_mixture_of_other_formulas": [{"formula": "KMgBe3F9", "space_group": "P-6c2", "share_of_atoms": 0.737, "formation_energy_eV_per_atom": -3.556, "structure_is_by_analogy": true}, {"formula": "KMgF3", "space_group": "Pm-3m", "share_of_atoms": 0.263, "formation_energy_eV_per_atom": -3.577, "structure_is_from": "the Materials Project"}], "energy_above_that_mixture_meV_per_atom": 1}, "measured": ["Measured at an unlisted temperature: a = 9.875 Å (Materials Research Bulletin 4, 601, 1969; COD 1528263). The relaxed volume is 0.6% smaller. In the measured cell, the relaxed fractional coordinates put every atom within 0.14 Å of its measured place. One K atom's 3 nearest Be in the measured crystal lie at a mean of 3.37 Å, and in the relaxed one the same atoms lie at a mean of 3.47 Å. Either the calculation or the measurement may be at fault, since published coordinates are often much less sure than the cell.", "Measured: volume 12.67 Å³/atom (diffraction)."], "structure": {"cell": {"a": 9.854}, "sites": [["K", "4a", 0.0646, 0.0646, 0.0646], ["K", "4a", 0.2965, 0.2965, 0.2965], ["Mg", "4a", 0.5845, 0.5845, 0.5845], ["Mg", "4a", 0.8523, 0.8523, 0.8523], ["Be", "12b", 0.0406, 0.7288, 0.1267], ["F", "12b", 0.0022, 0.5806, 0.1526], ["F", "12b", 0.0176, 0.809, 0.2595], ["F", "12b", 0.0215, 0.9463, 0.7985], ["F", "12b", 0.0766, 0.1886, 0.7397]], "relaxed_in": "r²SCAN", "before_relaxation": {"source": "a measured one from the Crystallography Open Database", "space_group": "P2_13", "cell": {"a": 9.875}, "sites": [["K", "4a", 0.066, 0.066, 0.066], ["K", "4a", 0.293, 0.293, 0.293], ["Mg", "4a", 0.584, 0.584, 0.584], ["Mg", "4a", 0.849, 0.849, 0.849], ["Be", "12b", 0.033, 0.732, 0.125], ["F", "12b", 0.003, 0.584, 0.143], ["F", "12b", 0.018, 0.796, 0.256], ["F", "12b", 0.027, 0.944, 0.8], ["F", "12b", 0.07, 0.185, 0.734]]}}, "notes_on_the_results": {"notes": ["Through its 6 F, each Mg shares corners with 6 Be. Through its 4 F, Be shares corners with 4 Mg. That count leaves out K.", "The relaxed crystal is itself among the listed phases, one from the Materials Project, and the Materials Project or the COD lists a sample in its space group.", "No moments survive from a start with parallel spins.", "The band gap is indirect, from a point near k = (0.22, 0, 0) to Γ. At their nearest, the two edges' k-points lie 0.14 Å⁻¹ apart. The least direct gap lies at Γ. Here k is in the reciprocal axes of the conventional cell."]}, "run_times": {"relaxation_and_ground_state": ["The learned potential PET-MAD, first guess at the structure, which DFT may not use (76 atoms): 24 s on 4 vCPUs (AMD EPYC).", "r²SCAN single point, 2 runs (76 atoms): 18 s (54 k-points) and 25 s (3×3×3 k-mesh, spin-polarised) on 16 vCPUs.", "r²SCAN relaxation (76 atoms, 3×3×3 k-mesh, 4 steps): 16 s on 16 vCPUs (AMD EPYC).", "r²SCAN single point with band energies, 3 runs (76 atoms, 3×3×3 k-mesh): from 20 s (bands at 7 k-points) to 36 s (bands at 19 k-points) on 16 vCPUs, summing to 80 s.", "Together these used 39 vCPU-minutes."]}}